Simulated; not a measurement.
{"formula": "AgHgVO4", "space_group": "C2", "property": "surface energy and band edges", "of": {"face": "(1 1 0)", "terminations": ["2 O, with Ag at 0.64 Å and V at 0.95 Å beneath it as cut", "O, with Ag at 1.47 Å beneath it as cut"]}, "method": {"name": "r²SCAN on a slab", "program": "dft"}, "notes": ["The cut isn't flat, but goes round some atoms.", "The slab's two sides differ, so its energy and stress are their means, and any pair of numbers is in the order of the terminations.", "The slab is bare and stoichiometric. A learned potential (PET-OMat) chose its cut.", "The values leave out spin–orbit coupling.", "The remaining notes are on the crystal's structure and ground state.", "A real form can lie above another if it is made at high pressure or temperature. DFT can also misrank two forms, as r²SCAN puts rutile above anatase, and hcp Co above bcc.", "r²SCAN puts Cu's and Ag's filled d levels too high, so such a compound's gap is typically 0.8 to 1.5 eV too narrow, and can close."], "caution": "Some of these results are doubtful; see the notes after them.", "structure": {"cell": {"a": 10.321, "b": 5.438, "c": 7.158, "beta": 98.43}, "sites": [["Ag", "4c", 0.1331, 0, 0.2173], ["Hg", "2a", 0, 0.5253, 0], ["Hg", "2b", 0, 0.4858, 0.5], ["V", "4c", 0.187, 0.9894, 0.7283], ["O", "4c", 0.1355, 0.1364, 0.5239], ["O", "4c", 0.117, 0.1157, 0.9029], ["O", "4c", 0.1379, 0.5419, 0.2328], ["O", "4c", 0.1434, 0.6827, 0.7146]], "relaxed_in": "r²SCAN", "starting_structure": "a measured one from the Crystallography Open Database", "slab": {"atoms": 70, "thickness_A": 24.0, "surface_cell": {"a": 5.83, "b": 7.16, "gamma": 97.5}}}, "values": {"mean_surface_energy_J_per_m2": null, "ionisation_energy_eV": null, "electron_affinity_eV": null}, "ground_state": {"method": "r²SCAN", "program": "dft", "energy_above_hull_meV_per_atom": 28, "magnetic_order": "none"}, "notes_on_the_results": {"notes": ["As cut, the slab has an electric field inside, from a polar cut or from charge that passes between its sides, and it wasn't relaxed. Another termination of this face needn't have one. Such a field tilts a slab's levels, and makes its energy depend on its thickness. So its figures are unreliable, and none is given as a value.", "The cut breaks 4.8 Ag–O (2.49 Å) and 4.8 Hg–O (2.24 to 2.35 Å) bonds per nm², besides 7.2 Ag–O (2.67 to 2.95 Å) and 4.8 Hg–O (2.67 to 2.83 Å) contacts, for the two new faces together.", "The remaining notes are on the crystal's structure and ground state.", "The crystal lies 28 meV per atom above another structure of this formula, one from our own calculations in space group P-1."], "on_the_method": {"known_error": "None applies, since it gives no value."}}, "run_times": {"this_property": ["The learned potential PET-OMat, first guess at the structure, which DFT may not use (14 atoms): 7 s on 4 vCPUs (AMD EPYC).", "The learned potential PET-OMat, screening and relaxations of candidate slabs, 4 runs (at most 128 atoms): from 3.1 min (1 face) to 20 min (15 faces) on 16 vCPUs (AMD EPYC), summing to 32 min.", "r²SCAN single point, 15 runs: from 14 s (14 atoms, 156 k-points) to 3.7 min (84 atoms, 48 k-points, cell with vacuum) on 16 vCPUs, summing to 14 min.", "r²SCAN single point, 4 runs: from 18 s (14 atoms, 64 k-points) to 41 s (28 atoms, 32 k-points) on 4 vCPUs (AMD EPYC), summing to 1.7 min.", "r²SCAN relaxation in a fixed cell, 6 runs (cell with vacuum): from 33 s (56 atoms, 6 k-points, 8 steps) to 2.3 min (84 atoms, 12 k-points, 9 steps) on 16 vCPUs, summing to 7.8 min.", "r²SCAN single point with band energies, 3 runs (84 atoms, cell with vacuum): from 1.7 min (12 k-points, bands at 17 k-points) to 1.8 min (8 k-points, bands at 18 k-points) on 16 vCPUs (AMD EPYC), summing to 5.2 min.", "r²SCAN single point with band energies, 2 runs (14 atoms, bands at 1 k-point): 12 s (36 k-points) and 15 s (50 k-points) on 4 vCPUs (AMD EPYC).", "HSE06 single point with band energies (14 atoms, 50 k-points, bands at 3 k-points): 27 s on 16 vCPUs (AMD EPYC).", "HSE06 single point, 2 runs (56 atoms, 6 k-points, cell with vacuum): 2.7 to 3.2 min each on 16 vCPUs (AMD EPYC).", "Together these used 18 vCPU-hours.", "These runs were for 5 cuts of its faces together."]}}